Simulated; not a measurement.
{"formula": "Hf3VRu4", "space_group": "P4/mmm", "property": "magnetocrystalline anisotropy and orbital moments", "method": {"name": "r²SCAN with spin–orbit coupling, in the projected form, by second variation, summed by tetrahedra", "program": "dft", "known_error": "On 20 ferromagnetic metals in our tests, given their measured structures and orders, it had the measured easy direction for 16 and the anisotropy constant within a factor of two for 10, but another order can reverse its sign. r²SCAN has no unique form for spins that can tilt. On 60 random magnets with small cells, in the DFT code but with smearing, older PAW data and coarser k-meshes, the spin–orbit part in its multicollinear form, which we trust less, differed from the projected form's by a median of 21%, and had the other sign for 6. In the projected form, second variation came within 10% of self-consistent runs for 56 of the 58 of those that had both."}, "notes": ["In the calculated order, spins are opposed in half of the V–V pairs at 3.19 Å and in all at 4.51 Å. The real crystal's pattern can be another.", "With so heavy an element, second variation can be a third off a self-consistent result.", "The anisotropy is for 0 K, and includes the dipolar energy. We haven't tested the orbital moments against measurements.", "The remaining notes are on the crystal's structure and ground state.", "r²SCAN can give a metal moments that are too large, or that the real one lacks, and can choose the wrong order."], "values": {"anisotropy_constant_MJ_per_m3": 0.065, "anisotropy_energy_meV_per_magnetic_atom": 0.052, "easy_axis": "a", "hard_axis": "c", "direction_is_clear_of_the_k_point_error": true, "orbital_moments_μB": {"spins along a": {"V": -0.01}, "spins along b": {"V": -0.004}}}, "structure": {"cell": {"a": 3.189, "c": 12.611}, "sites": [["Hf", "1a", 0, 0, 0], ["Hf", "2g", 0, 0, 0.2587], ["V", "1b", 0, 0, 0.5], ["Ru", "2h", 0.5, 0.5, 0.1285], ["Ru", "2h", 0.5, 0.5, 0.3854]], "relaxed_in": "r²SCAN", "starting_structure": "a calculated one from the Alexandria database"}, "ground_state": {"method": "r²SCAN", "program": "dft", "energy_above_hull_meV_per_atom": 52, "magnetic_order": "antiferromagnetic"}, "notes_on_the_results": {"notes": ["Spin–orbit coupling is added to the collinear state by second variation. In r²SCAN the spin moments within atomic spheres are V ±1.10 μB.", "The easiest direction is a. Spins along b cost 0.052 meV per magnetic atom more, and along c, the hardest, 0.151. The barrier between the first two is K = 0.065 MJ/m³, to within about 0.005 from the k-points and how they are summed. The order has less symmetry than the crystal, and this is for the domain whose spins are reversed by the shortest step along b and kept by that along a.", "In meV per magnetic atom, the energy along b less that along a is made of +0.0397 from spin–orbit coupling in second variation with smearing, +0.0000 from removing the smearing and +0.0124 from the dipolar fields between the atoms (without a sample's shape). Half the change in each element's spin–orbit energy is Hf +0.0108, V +0.0131, Ru +0.0145. That splits what two elements cause together equally between them, and would add up to the first part if second order were exact.", "Orbital moments are means over a site's atoms, projected on orthogonalised (Löwdin) atomic orbitals, in second variation, and positive where parallel to the atom's spin.", "The dipolar part is summed over the spin density of the run without spin–orbit coupling. It leaves out each atom's field on itself, taking an atom to be all the points that lie nearest to it. With touching spheres as the atoms, it would be +0.0123 meV per magnetic atom, in place of +0.0124.", "In its projected form, r²SCAN sees the spin density only along the direction that is being tested, so a tilt of the spins away from that direction has no exchange field.", "The finest k-mesh has 1,152 points. The directions' energies are summed on it by tetrahedra, which have no smearing but converge more slowly with the k-mesh. The density, the spin and orbital moments and the elements' shares have a Gaussian smearing of 0.1 eV. The PAW data and the cutoff, of 495 eV, are the defaults of the DFT code."]}, "run_times": {"this_property": ["r²SCAN single point (16 atoms, 144 k-points, spin-polarised): 49 s on 8 vCPUs (Intel Xeon).", "NumPy and SciPy, dipolar sum over the spin density: 17 s on 8 vCPUs (Intel Xeon).", "r²SCAN single point with force-theorem magnetic anisotropy, continued from the converged state (16 atoms, 144 k-points, 1,152-point k-mesh for the non-self-consistent bands, spin-polarised): 9.6 min on 8 vCPUs (Intel Xeon).", "Together these used 86 vCPU-minutes."]}}